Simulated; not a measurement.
{"formula": "La2Te3", "space_group": "I-42d", "property": "orbital make-up of the electronic states", "method": {"name": "r²SCAN+rVV10, with Löwdin's projections of the states", "program": "our DFT code", "known_error": "In our tests on 61 crystals, our DFT code and VASP agreed within 0.05 eV on a centre and 1 point on a share nine times in ten, but another choice of orbitals often changes a share by 10 to 60% of itself, and typically moves a centre by 0.1 eV, or by 0.3 for an early metal's d and 0.7 for a metal's p."}, "notes": ["Our DFT code projects the states on free atoms' orbitals, made orthogonal by Löwdin's method, and our own script averages over energy, so counts and shares are approximate.", "A shell's centre is the mean energy of the middle 80% of its filled states, over all its element's atoms, and its marks are the means around their 10% and 90% points. Its count includes its share of the bonds, so a formally empty shell has one too.", "Energies are from the valence-band top, and states are counted down to −12 eV, or −17 for La 5d, Te 5s and Te 5p. A shell may have gaps between its marks, so its centre is a mean and needn't be a level. Weight in a distant band can pull a mark far out, and the centre too.", "The shares of the highest filled and the lowest empty state are means over any states that are degenerate with them. Those within 0.3 eV can differ, since a flatter band nearby can outweigh that state.", "The rest of the states lies in shells that aren't named, such as most elements' outer s, or in no orbital, as between the atoms. Most metals' empty p shells aren't projected on, so their neighbours' counts and shares take in part of that weight.", "The d shell of La is wide enough to take in part of the neighbours' states, so its weight in the filled states can be too high.", "The f shell of La is empty in the free atom, so its count is mixed in from other states, and its weight in the filled states depends much on the projection.", "r²SCAN puts the empty f levels of La too low, so their share of the lowest empty states can be too high.", "These states are calculated without spin–orbit coupling, which would split Te 5p.", "The remaining notes are on the crystal's structure and ground state.", "The gap in r²SCAN+rVV10 is typically 20 to 30% too narrow, by our tests.", "With spin–orbit coupling a gap in r²SCAN+rVV10 is usually too narrow, so it needn't be nearer the real one than the gap without."], "caution": "The crystal's structure or ground state is in some doubt; see the notes after the results.", "structure": {"cell": {"a": 9.643, "c": 29.027}, "sites": [["La", "8c", 0, 0, 0.1672], ["La", "8d", 0.3807, 0.25, 0.125], ["La", "16e", 0.1313, 0.2436, 0.2902], ["Te", "16e", 0.0738, 0.1736, 0.0672], ["Te", "16e", 0.0742, 0.1784, 0.3972], ["Te", "16e", 0.0791, 0.1757, 0.7343]], "relaxed_in": "r²SCAN+rVV10", "starting_structure": "a calculated one from the Materials Project"}, "values": {"filled_shells": {"La 5d": {"electrons_per_atom": 1.9, "centre_eV": null, "lower_mark_eV": null, "upper_mark_eV": -0.8}, "La 4f": {"electrons_per_atom": 0.2, "centre_eV": -1.3, "lower_mark_eV": -3.9, "upper_mark_eV": -0.4}, "Te 5s": {"electrons_per_atom": 1.7, "centre_eV": -10.43, "lower_mark_eV": -11.0, "upper_mark_eV": -9.5}, "Te 5p": {"electrons_per_atom": 4.5, "centre_eV": -2.08, "lower_mark_eV": -3.5, "upper_mark_eV": -0.6}}, "shares_within_0.3_eV_of_the_valence_band_top_percent": {"Te 5p": 80, "La 5d": 10, "La 4f": 7, "the rest": 2}, "shares_within_0.3_eV_of_the_conduction_band_bottom_percent": {"La 5d": 67, "La 4f": 20, "Te 5p": 7, "Te 5s": 1, "the rest": 6}, "shares_of_the_highest_filled_state_percent": {"Te 5p": 83, "La 4f": 8, "La 5d": 7, "the rest": 2}, "shares_of_the_lowest_empty_state_percent": {"La 5d": 76, "La 4f": 12, "Te 5p": 5, "Te 5s": 1, "the rest": 7}}, "ground_state": {"method": "r²SCAN+rVV10", "program": "our DFT code", "energy_above_hull_meV_per_atom": 10, "magnetic_order": "none"}, "notes_on_the_results": {"notes": ["Part of La 5d lies far down, among the s bands, which pull its lower mark down to −8.8 eV, and can pull its centre too, which comes out at −2.66 eV, so neither is given as a value.", "The remaining notes are on the crystal's structure and ground state.", "The crystal lies 10 meV per atom above another structure of this formula, one built by analogy with a form of Ce₂Te₃, in space group Pnma.", "The ground state's band edges weren't searched for again with spin–orbit coupling, so its gap with that may be too wide."]}, "run_times": {"this_property": ["Our DFT code, r²SCAN+rVV10 single point with density of states (40 atoms, 3×3×3 k-mesh, 6×6×6 k-mesh for the density of states): 7.2 min on 16 vCPUs (AMD EPYC)."]}}